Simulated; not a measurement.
{"formula": "Sc4NiZn3", "space_group": "P4/mmm", "property": "orbital make-up of the electronic states", "method": {"name": "r²SCAN, with Löwdin's projections of the states", "program": "our DFT code", "known_error": "In our tests on 61 crystals, our DFT code and VASP agreed within 0.05 eV on a centre and 1 point on a share nine times in ten, but another choice of orbitals often changes a share by 10 to 60% of itself, and typically moves a centre by 0.1 eV, or by 0.3 for an early metal's d and 0.7 for a metal's p."}, "notes": ["Our DFT code projects the states on free atoms' orbitals, made orthogonal by Löwdin's method, and our own script averages over energy, so counts and shares are approximate.", "A shell's centre is the mean energy of the middle 80% of its filled states, over all its element's atoms, and its marks are the means around their 10% and 90% points. Its count includes its share of the bonds, so a formally empty shell has one too.", "In our tests against measurement (in arXiv:1505.05245 and arXiv:2007.11150), r²SCAN put the d states of Zn and Cd 1.6 to 3.2 eV too high.", "Energies are from the Fermi level, and states are counted down to −12 eV, or −17 for Sc 3d and Zn 3d. A shell may have gaps between its marks, so its centre is a mean and needn't be a level. Weight in a distant band can pull a mark far out, and the centre too.", "Densities of states are of both spins, and are converged to about 5%, except beside narrow peaks and in dips. Those at the Fermi level are averaged over about 0.1 eV, so beside a steep edge they take in its tail.", "The rest of the states lies in shells that aren't named, such as most elements' outer s, or in no orbital, as between the atoms. Most metals' empty p shells aren't projected on, so their neighbours' counts and shares take in part of that weight.", "The d shell of Sc is wide enough to take in part of the neighbours' states, so its weight in the filled states and at the Fermi level can be too high."], "values": {"filled_shells": {"Sc 3d": {"electrons_per_atom": 2.1, "centre_eV": -1.71, "lower_mark_eV": -4.4, "upper_mark_eV": -0.3}, "Ni 3d": {"electrons_per_atom": 8.9, "centre_eV": -2.05, "lower_mark_eV": -2.6, "upper_mark_eV": -1.2}, "Zn 3d": {"electrons_per_atom": 9.9, "centre_eV": -7.26, "lower_mark_eV": -7.4, "upper_mark_eV": -7.1}}, "states_at_the_fermi_level_per_eV_per_atom": 0.72, "mean_states_per_eV_per_atom_in_ranges_from_the_fermi_level": {"−1.5 to 0 eV": 0.68, "−0.3 to 0 eV": 0.66, "0 to 0.3 eV": 0.75, "0 to 1.5 eV": 0.82}, "shares_at_the_fermi_level_percent": {"Sc 3d": 68, "Ni 3d": 7, "Zn 3d": 1, "the rest": 24}, "states_at_the_fermi_level_per_eV_per_atom_of_its_element": {"Sc 3d": 0.97, "Ni 3d": 0.42, "Zn 3d": 0.02}}, "structure": {"cell": {"a": 3.271, "c": 13.236}, "sites": [["Sc", "2g", 0, 0, 0.1143], ["Sc", "2g", 0, 0, 0.3713], ["Ni", "1c", 0.5, 0.5, 0], ["Zn", "1d", 0.5, 0.5, 0.5], ["Zn", "2h", 0.5, 0.5, 0.2436]], "relaxed_in": "r²SCAN", "starting_structure": "a calculated one from the Alexandria database"}, "ground_state": {"method": "r²SCAN", "program": "our DFT code", "energy_above_hull_meV_per_atom": 4, "magnetic_order": "none"}, "notes_on_the_results": {"notes": ["Within 1.5 eV of the Fermi level the density of states, per eV and atom and averaged over about 0.1 eV, is highest (1.16) at +1.45 eV. Within 1.5 eV of the Fermi level it is lowest (0.53) at +0.50 eV."]}, "run_times": {"this_property": ["Our DFT code, r²SCAN single point with density of states (8 atoms, 363 k-points, 2,000-point k-mesh for the density of states): 12 s on 16 vCPUs (AMD EPYC)."]}}